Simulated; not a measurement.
{"formula": "FeNi9Sn2", "space_group": "P4/mmm", "property": "electric field gradients and quadrupole couplings", "method": {"name": "r²SCAN", "program": "our DFT code", "known_error": "In our tests on 74 crystals, none a known magnet or with a U, 83 quadrupole couplings lay typically 10% from the measured ones, but small ones can be far off, and in four salts with nearly degenerate d orbitals Fe's Mössbauer splittings were mostly 1.6 to 3 times too large."}, "notes": ["The gradients are for atoms at rest. Vzz is the tensor's principal value of largest size. A coupling is the size of eQVzz/h, for the isotope's tabulated quadrupole moment Q (Stone, IAEA, INDC(NDS)-0833, 2021). A site's number counts its element's sites in the structure's order.", "Spin–orbit coupling is left out, which can move the gradients at and beside Sn. In our tests it moved some heavy elements' by next to nothing, and Bi's in Bi₂Se₃ by over half.", "The gradient at Ni1, Ni2, Ni3 and Ni4 is less sure than the known error says. In our repeats of gradients over 0.3 × 10²¹ V/m² that passed our other checks, our DFT code's and VASP's sizes differed by over a quarter at 17 of 48 sites of Ni and 12 of 44 of Ir, against 4% of all others.", "The gradients are those of the magnetic state, whose order, uneven filling of the orbitals or slight distortion can give a site a gradient or an asymmetry that the structure's symmetry forbids. Where it makes a site's atoms differ, the largest is given. An NQR line leaves out the hyperfine field of that order, which would split it.", "The remaining notes are on the crystal's structure and ground state.", "r²SCAN puts the magnetic metals Cr, Fe and Co too low in energy beside many of their compounds, so one that has been made can seem unstable, most of all where that element is among its competing phases.", "r²SCAN can give a metal moments that are too large, or that the real one lacks, and can choose the wrong order."], "caution": "Some of these results are doubtful; see the notes after them.", "structure": {"cell": {"a": 3.65, "c": 10.812}, "sites": [["Fe", "1a", 0, 0, 0], ["Ni", "1c", 0.5, 0.5, 0], ["Ni", "2e", 0, 0.5, 0.5], ["Ni", "2h", 0.5, 0.5, 0.3285], ["Ni", "4i", 0, 0.5, 0.1524], ["Sn", "2g", 0, 0, 0.3274]], "relaxed_in": "r²SCAN", "starting_structure": "a calculated one from the Alexandria database"}, "values": {"sites": {"Fe": {"Vzz_1e21_V_per_m2": 0.72, "asymmetry": 0.0}, "Ni1": {"Vzz_1e21_V_per_m2": 0.51, "asymmetry": 0.0, "Vzz_axis": "along c", "isotope": "61Ni", "quadrupole_coupling_size_MHz": 1.99, "highest_NQR_line_MHz": 0.996}, "Ni2": {"Vzz_1e21_V_per_m2": -4.19, "asymmetry": 0.1, "Vzz_axis": "at right angles to c", "isotope": "61Ni", "quadrupole_coupling_size_MHz": 16.4, "highest_NQR_line_MHz": 8.22}, "Ni3": {"Vzz_1e21_V_per_m2": -3.46, "asymmetry": 0.0, "Vzz_axis": "along c", "isotope": "61Ni", "quadrupole_coupling_size_MHz": 13.5, "highest_NQR_line_MHz": 6.77}, "Ni4": {"Vzz_1e21_V_per_m2": -1.12, "asymmetry": 0.75, "Vzz_axis": "at right angles to c", "isotope": "61Ni", "quadrupole_coupling_size_MHz": 4.38, "highest_NQR_line_MHz": 2.39}, "Sn": {"Vzz_1e21_V_per_m2": 1.43, "asymmetry": 0.0}}}, "ground_state": {"method": "r²SCAN", "program": "our DFT code", "energy_above_hull_meV_per_atom": 19, "magnetic_order": "ferromagnetic", "kind_of_order_is_decided_in_this_method": false}, "notes_on_the_results": {"notes": ["By Löwdin's projections, Ni2's d orbitals hold 8.93 electrons, and dxy + dx²−y² − (dxz + dyz)/2 − dz² is −0.02, with z along the axis of Vzz; Ni3's d orbitals hold 8.94 electrons, and dxy + dx²−y² − (dxz + dyz)/2 − dz² is −0.01, with z along the axis of Vzz; Ni4's d orbitals hold 8.86 electrons, and dxy + dx²−y² − (dxz + dyz)/2 − dz² is +0.03, with z along the axis of Vzz. These counts move charge from anions to cations, so they compare only between sites with like neighbours, and to about 0.03 electron. A positive imbalance makes Vzz more positive, but uneven p orbitals, which aren't counted, often outweigh it.", "At Fe and Sn, a coarser mesh of k-points may change the gradient by up to a quarter, or by 0.04 × 10²¹ V/m² where it is small.", "The remaining notes are on the crystal's structure and ground state.", "The magnetic order is undecided, since the lowest states are too close to rank with confidence."]}, "run_times": {"this_property": ["Our DFT code, r²SCAN single point with electric field gradients, 2 runs (12 atoms, spin-polarised): 36 s (588 k-points) and 3.1 min (1,296 k-points) on 16 vCPUs.", "Our DFT code, r²SCAN single point (12 atoms, 784 k-points, spin-polarised): 41 s on 16 vCPUs (AMD EPYC).", "Together these used 70 vCPU-minutes."]}}